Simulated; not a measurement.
{"formula": "AgInTe2", "space_group": "I-42d", "property": "an insulator's quasiparticle gap, as photoemission measures it", "method": {"name": "G₀W₀, starting from the crystal as relaxed in r²SCAN+rVV10", "program": "dft", "settings": {"start": "r²SCAN"}, "as_run": ["G₀W₀ from r²SCAN, by the DFT code, on the structure that r²SCAN+rVV10 relaxed in the DFT code, with the screening's full dependence on frequency and without spin–orbit coupling or phonons."], "by_quantity": ["band gap, least direct gap: G₀W₀ from r²SCAN"], "in_general": "One step of many-body perturbation theory corrects a starting functional's band edges for screened exchange and correlation. Excitons, phonons and spin–orbit coupling, which usually lower absorption edges, are left out. Started from r²SCAN it averaged 0.1 eV above 24 simple solids' measured gaps, and started from HSE06 0.3, scattering by 0.2. Those tests extrapolated the basis, where this calculation takes the DFT code's correction for it, and their errors needn't hold where compact d or f levels form a band edge. The DFT code calculates the quasiparticle levels. Our own scripts extrapolate them in k-points, apply the DFT code's correction for the incomplete basis, interpolate the corrections onto the crystal's denser bands, and for heavy atoms may estimate spin–orbit coupling from its effect in r²SCAN."}, "notes": ["G₀W₀ from r²SCAN, by the DFT code, on the structure that r²SCAN+rVV10 relaxed in the DFT code, with the screening's full dependence on frequency and without spin–orbit coupling or phonons."], "caution": "Some of these results are doubtful; see the notes after them.", "values": {"band_gap_by_G₀W₀_from_r²SCAN_in_eV": 1.12, "least_direct_gap_by_G₀W₀_from_r²SCAN_in_eV": 1.12, "excess_of_the_least_direct_gap_over_the_band_gap_by_G₀W₀_from_r²SCAN_in_eV": 0}, "structure": {"cell": {"a": 6.481, "c": 12.74}, "sites": [["Ag", "4a", 0, 0, 0], ["In", "4b", 0, 0, 0.5], ["Te", "8d", 0.2459, 0.25, 0.125]], "relaxed_in": "r²SCAN+rVV10", "starting_structure": "a measured one from the Crystallography Open Database"}, "notes_on_the_results": {"notes": ["Band gap by G₀W₀: 1.12 eV, direct, at Γ.", "In r²SCAN without rVV10, G₀W₀'s two edge states lie 0.59 eV apart. With bare exact exchange in place of r²SCAN's exchange and correlation they would lie 5.9 eV apart, so screening takes back 4.7 eV. The quasiparticles' weights Z are 0.74 at the top and 0.77 at the bottom.", "Convergence: 75 k-points, with the screening and the empty bands cut off at 100 eV, give an unconverged 0.91 eV between the final edge states. Extrapolating the mesh, from 32 and 75 points, changes that by +0.06 eV. The DFT code's own correction for the incomplete basis, taken from two further runs on that finer mesh, one without it and one with it and with the program's own choice of bands and screening cutoff, changes those states' separation by +0.15 eV. The numerical error is about ±0.25 eV, mostly from the basis. That error's share from the basis isn't measured for this crystal, but is taken as 40% of the correction, and at least 0.25 eV.", "The compact d levels of Ag converge very slowly with the basis in GW, so where they form a band edge, the gap rests on the DFT code's correction for that basis, and may be off by a few tenths of an eV. Spin–orbit coupling narrows r²SCAN's gap by 0.18 eV, and with its effect on each edge G₀W₀ would give about 0.93 eV."], "on_the_method": {"caveats": ["The compact d levels of Ag converge very slowly with the basis in GW, so where they form a band edge, the gap rests on the DFT code's correction for that basis, and may be off by a few tenths of an eV.", "The numerical error is about ±0.25 eV, mostly from the basis. That error's share from the basis isn't measured for this crystal, but is taken as 40% of the correction, and at least 0.25 eV."], "uncertainty_of_the_calculation": {"band gap": "0.25 eV"}}}, "run_times": {"this_calculation": ["G₀W₀@r²SCAN quasiparticle energies with their ground state, 2 runs (8 atoms, 672 bands, 100 eV screening cutoff): 6.4 min (32 k-points) and 15 min (75 k-points) on 16 vCPUs.", "G₀W₀@r²SCAN quasiparticle energies without the basis correction, with their ground state (8 atoms, 75 k-points, 672 bands, 100 eV screening cutoff): 40 s on 16 vCPUs (Intel Xeon).", "G₀W₀@r²SCAN quasiparticle energies with the basis correction, with their ground state (8 atoms, 75 k-points, 403 bands, 100 eV screening cutoff): 38 s on 16 vCPUs (Intel Xeon).", "r²SCAN+rVV10 single point with band energies, 2 runs (8 atoms, 5×5×5 k-mesh): 19 s (bands at 1 k-point) and 23 s (bands at 15 k-points) on 4 vCPUs (AMD EPYC).", "r²SCAN single point, 2 runs (8 atoms): 4 s (32 k-points) and 7 s (147 k-points) on 4 vCPUs (AMD EPYC).", "r²SCAN single point with band energies, 3 runs (8 atoms, 5×5×5 k-mesh): from 10 s (bands at 1 k-point) to 52 s (bands at 61 k-points) on 4 vCPUs, summing to 81 s.", "r²SCAN+SOC single point with band energies (8 atoms, 75 k-points, with a search for the band edges over many further k-points): 49 s on 16 vCPUs (AMD EPYC).", "Together these used 6.4 vCPU-hours."]}}